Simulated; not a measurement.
{"formula": "Rb3KLi2Bi2", "space_group": "P3m1", "property": "orbital make-up of the electronic states", "method": {"name": "r²SCAN+rVV10, with Löwdin's projections of the states", "program": "our DFT code", "known_error": "In our tests on 61 crystals, our DFT code and VASP agreed within 0.05 eV on a centre and 1 point on a share nine times in ten, but another choice of orbitals often changes a share by 10 to 60% of itself, and typically moves a centre by 0.1 eV, or by 0.3 for an early metal's d and 0.7 for a metal's p."}, "notes": ["Our DFT code projects the states on free atoms' orbitals, made orthogonal by Löwdin's method, and our own script averages over energy, so counts and shares are approximate.", "A shell's centre is the mean energy of the middle 80% of its filled states, over all its element's atoms, and its marks are the means around their 10% and 90% points. Its count includes its share of the bonds, so a formally empty shell has one too.", "Energies are from the valence-band top, and states are counted down to −17 eV. A shell may have gaps between its marks, so its centre is a mean and needn't be a level. Weight in a distant band can pull a mark far out, and the centre too.", "The shares of the highest filled and the lowest empty state are means over any states that are degenerate with them. Those within 0.3 eV can differ, since a flatter band nearby can outweigh that state.", "These states are calculated without spin–orbit coupling, which would split Bi 6p and Rb 4p, and could mix or swap the make-up of the band edges.", "The remaining notes are on the crystal's structure and ground state.", "Without spin–orbit coupling, the gap in r²SCAN+rVV10 of a compound of Pb, Bi or Po can be far wider than the real one, as it is in PbTe and Bi₂Te₃.", "With spin–orbit coupling a gap in r²SCAN+rVV10 is usually too narrow, so it needn't be nearer the real one than the gap without."], "caution": "Some of these results are doubtful; see the notes after them.", "values": {"filled_shells": {"Rb 4p": {"electrons_per_atom": 6.0, "centre_eV": -12.18, "lower_mark_eV": -12.5, "upper_mark_eV": -12.0}, "K 3p": {"electrons_per_atom": 6.0, "centre_eV": -14.98, "lower_mark_eV": -15.0, "upper_mark_eV": -15.0}, "Bi 6s": {"electrons_per_atom": 1.8, "centre_eV": -9.23, "lower_mark_eV": -9.3, "upper_mark_eV": -9.1}, "Bi 6p": {"electrons_per_atom": 4.7, "centre_eV": -0.67, "lower_mark_eV": -1.4, "upper_mark_eV": -0.3}}, "shares_within_0.3_eV_of_the_valence_band_top_percent": {"Bi 6p": 92, "the rest": 8}, "shares_within_0.3_eV_of_the_conduction_band_bottom_percent": {"Bi 6s": 18, "Bi 6p": 12, "the rest": 70}, "shares_of_the_highest_filled_state_percent": {"Bi 6p": 94, "the rest": 6}, "shares_of_the_lowest_empty_state_percent": {"Bi 6s": 21, "the rest": 79}}, "structure": {"cell": {"a": 5.44, "c": 11.932}, "sites": [["Rb", "1a", 0, 0, 0], ["Rb", "1a", 0, 0, 0.3288], ["Rb", "1b", "1/3", "2/3", 0.5049], ["K", "1b", "1/3", "2/3", 0.8268], ["Li", "1c", "2/3", "1/3", 0.1635], ["Li", "1c", "2/3", "1/3", 0.6756], ["Bi", "1a", 0, 0, 0.6726], ["Bi", "1b", "1/3", "2/3", 0.1639]], "relaxed_in": "r²SCAN+rVV10", "starting_structure": "a calculated one from the Open Quantum Materials Database"}, "ground_state": {"method": "r²SCAN+rVV10", "program": "our DFT code", "energy_above_hull_meV_per_atom": 46, "magnetic_order": "none"}, "notes_on_the_results": {"notes": ["The highest energy at which Rb 4p holds most of the states is −11.90 eV, and the next band begins 2.45 eV above that. The highest energy at which K 3p holds most of the states is −14.95 eV, and the next band begins 2.40 eV above that.", "At the conduction-band bottom the band is so light that few k-points lie near it, so the shares within 0.3 eV of it may be off by 10 points.", "The rest of the states lies in shells that aren't named, such as most elements' outer s, or in no orbital, as between the atoms. At the conduction-band bottom it is so large that the named shells are a poor description. Most metals' empty p shells aren't projected on, so their neighbours' counts and shares take in part of that weight."]}, "run_times": {"this_property": ["Our DFT code, r²SCAN+rVV10 single point with density of states (8 atoms, 108 k-points, 720-point k-mesh for the density of states): 31 s on 16 vCPUs (Intel Xeon)."]}}